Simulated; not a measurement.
{"formula": "Rb4AcNp3O12", "space_group": "C2/m", "property": "Mössbauer parameters", "of": {"nucleus": "237Np"}, "method": {"name": "r²SCAN", "program": "dft", "known_error": "In our tests its isomer shifts missed 6 measured ones by 6 mm/s on average, of a range of 92."}, "notes": ["The parameters are for atoms at rest. They are calculated with harder PAW data than usual. Velocities are for the γ ray of 59.54 keV. They are calculated without the U, on the structure and in the magnetic order that r²SCAN+U gave. The coupling is eQVzz, for the ground level's tabulated quadrupole moment Q of +3886 mb (Stone, IAEA, INDC(NDS)-0833, 2021). A site's number counts its element's sites in the structure's order.", "The isomer shift is against NpAl₂, from the density at the nucleus by a straight line that is fitted to the measured shifts of 6 sites. So few sites, of which only one is in a metal, make the known error itself unsure. The one of Np(VI) was missed by 16 mm/s when it was left out of the fit. We haven't compared this nucleus's calculated couplings with measured ones.", "Spin–orbit coupling is left out, which can move the gradients at and beside Np. In our tests it moved some heavy elements' by next to nothing, and Bi's in Bi₂Se₃ by over half.", "The gradients are those of the magnetic state, whose order, uneven filling of the orbitals or slight distortion can give a site a gradient or an asymmetry that the structure's symmetry forbids.", "The line was fitted to shifts from −57 to +35 mm/s, so one outside that range may be further off.", "The remaining notes are on the crystal's structure and ground state.", "The ground state's moments on neptunium are the spins alone, without the orbital moments that spin–orbit coupling brings. The real moments on neptunium, and their order, may be quite different, or they may vanish.", "With spin–orbit coupling a gap in r²SCAN+U is usually too narrow, so it needn't be nearer the real one than the gap without.", "r²SCAN+U can choose the wrong magnetic order, or give one to a crystal that really has none.", "With a U, an order of the f orbitals can distort a crystal far more than it really does."], "caution": "The crystal's structure or ground state is in some doubt; see the notes after the results.", "structure": {"cell": {"a": 8.788, "b": 12.458, "c": 7.615, "beta": 125.11}, "sites": [["Rb", "2a", 0, 0, 0], ["Rb", "2b", 0, 0.5, 0], ["Rb", "4f", 0.25, 0.25, 0.5], ["Ac", "2c", 0, 0, 0.5], ["Np", "2d", 0, 0.5, 0.5], ["Np", "4e", 0.25, 0.25, 0], ["O", "4g", 0, 0.2499, 0], ["O", "4i", 0.2775, 0, 0.4967], ["O", "8j", 0.1311, 0.3691, 0.7619], ["O", "8j", 0.1382, 0.1378, 0.7755]], "relaxed_in": "r²SCAN+U (U = 1 eV on Np)", "starting_structure": "a calculated one from the Alexandria database"}, "values": {"sites": {"Np1": {"isomer_shift_mm_per_s": -33, "quadrupole_coupling_mm_per_s": null}, "Np2": {"isomer_shift_mm_per_s": -59, "quadrupole_coupling_mm_per_s": null}}, "mean_isomer_shift_mm_per_s": -50}, "ground_state": {"method": "r²SCAN+U", "program": "dft", "energy_above_hull_meV_per_atom": 29, "magnetic_order": "antiferromagnetic"}, "notes_on_the_results": {"notes": ["At Np1 the calculation gives a quadrupole coupling eQVzz of +33.21 mm/s, from Vzz = +17.0 towards a neighbouring O and η = 0.07, with Vzz in 10²¹ V/m².", "At Np2 the calculation gives a quadrupole coupling eQVzz of +28.24 mm/s, from Vzz = +14.4 towards a neighbouring O and η = 0.61, with Vzz in 10²¹ V/m².", "No quadrupole coupling is given as a value, since the f shell may be partly filled, and this calculation can't be relied on for which of its orbitals are filled.", "No hyperfine field is given, since at Np it usually comes mostly from the 5f electrons' orbital moment, which needs spin–orbit coupling.", "The remaining notes are on the crystal's structure and ground state.", "The crystal's structure is within 0.1 Å of space group I4/mmm.", "The crystal's relaxation began in space group Im-3m with 20 atoms in the primitive cell, and didn't keep that symmetry.", "The electrons with a U may settle in several states, and this is the lowest that a search found in this cell.", "The ground state's band edges weren't searched for again with spin–orbit coupling, so its gap with that may be too wide."]}, "run_times": {"this_property": ["r²SCAN single point, 2 runs (40 atoms, spin-polarised): 48 s (54 k-points) and 68 s (16 k-points) on 16 vCPUs.", "r²SCAN single point with electric field gradients (40 atoms, 54 k-points, spin-polarised, 800 eV cutoff): 4.9 min on 16 vCPUs (Intel Xeon).", "Together these used 1.8 vCPU-hours."]}}